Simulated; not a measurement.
{"formula": "C5H7NO5S", "space_group": "P2_1/c", "property": "band gap", "method": {"name": "HSE06, without phonons or spin–orbit coupling, but for the values that name the coupling", "program": "dft", "known_error": "In our tests on crystals of molecules or rare-gas atoms, HSE06's gap was 2 to 4.6 eV narrower than our G₀W₀'s and 3.8 narrower than one measured band gap, though 0.3 above one edge of absorption."}, "notes": ["HSE06's band edges were sought on its k-mesh, at points where the ground state's bands lie at or near their edges, and where its own levels pointed to a narrower gap. So a place that symmetry doesn't fix is usually taken from those bands, and is only rough.", "Coordinates of k are in the reciprocal axes of the conventional cell."], "structure": {"cell": {"a": 8.031, "b": 5.339, "c": 17.304, "beta": 95.26}, "sites": [["C", "4e", 0.1548, 0.0516, 0.2392], ["C", "4e", 0.2304, 0.0331, 0.3217], ["C", "4e", 0.2417, 0.2168, 0.052], ["C", "4e", 0.313, 0.7253, 0.8281], ["C", "4e", 0.3183, 0.6833, 0.2464], ["H", "4e", 0.1085, 0.2498, 0.0386], ["H", "4e", 0.1331, 0.0596, 0.3608], ["H", "4e", 0.2354, 0.6419, 0.3566], ["H", "4e", 0.286, 0.2017, 0.608], ["H", "4e", 0.3145, 0.2131, 0.5063], ["H", "4e", 0.3229, 0.1828, 0.3309], ["H", "4e", 0.4372, 0.7262, 0.8585], ["O", "4e", 0.0552, 0.1972, 0.2084], ["O", "4e", 0.1642, 0.704, 0.6252], ["O", "4e", 0.1865, 0.7275, 0.4894], ["O", "4e", 0.378, 0.4943, 0.2224], ["O", "4e", 0.4478, 0.6624, 0.5759], ["N", "4e", 0.2295, 0.6402, 0.6993], ["S", "4e", 0.2753, 0.6071, 0.5546]], "relaxed_in": "r²SCAN+rVV10", "starting_structure": "a measured one from the Crystallography Open Database"}, "values": {"band_gap_eV": 6.1, "gap_type": "indirect", "valence_top_at": "Γ", "conduction_bottom_at": "near k = (0.47, 0.46, −0.01)", "least_direct_gap_eV": 6.21, "least_direct_gap_at": "near k = (0.41, 0.43, −0.1)", "band_gap_with_spin_orbit_eV": 6.1}, "ground_state": {"method": "r²SCAN+rVV10", "program": "dft", "energy_above_hull_meV_per_atom": 295, "band_gap_eV": 4.77, "magnetic_order": "none"}, "notes_on_the_results": {"notes": ["Spin–orbit coupling doesn't change the gap in r²SCAN on this structure, and so is taken not to change HSE06's.", "The remaining notes are on the crystal's structure and ground state.", "Another structure of this formula, in space group P2_1/c too, made of separate C₅H₆ON and HSO₄ groups, lies 139 meV per atom below the crystal."]}, "run_times": {"this_property": ["HSE06 single point with band energies (76 atoms, 8 k-points, bands at 7 k-points): 49 s on 32 vCPUs (Intel Xeon).", "r²SCAN single point, 2 runs (76 atoms): 7 s (12 k-points) and 29 s (60 k-points) on 16 vCPUs (Intel Xeon).", "r²SCAN single point with band energies, 3 runs (76 atoms, 12 k-points): from 32 s (bands at 36 k-points) to 48 s (bands at 39 k-points) on 16 vCPUs (Intel Xeon), summing to 1.9 min.", "r²SCAN+SOC single point with band energies (76 atoms, 12 k-points, with a search for the band edges over many further k-points): 25 s on 16 vCPUs (Intel Xeon).", "Together these used 74 vCPU-minutes.", "Of these, the runs added for a study of the band edges with spin–orbit coupling (methods run: r²SCAN, r²SCAN+SOC) used 47 vCPU-minutes.", "A calculation may also rest on runs that weren't added for it."]}}